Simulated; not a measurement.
{"formula": "Sm3TlC", "space_group": "Pm-3m", "property": "Seebeck coefficient against doping and temperature", "of": {"carriers": "holes"}, "method": {"name": "Boltzmann equation at a constant relaxation time, on r²SCAN's bands with spin–orbit coupling", "program": "VASP 6.6.1 and BoltzTraP2 26.3.1", "known_error": "In our tests on six undoped semimetals at 300 K, it had the wrong sign in four, and missed the measured coefficients by 9 to 177 μV/K. In later tests with our DFT code on ScAs and WSi₂, whose bands overlap by over 1 eV, it had the right signs, and missed their small coefficients by up to 7 μV/K. Our only test on a doped crystal whose bands overlap by over 0.1 eV in r²SCAN was Cu₃SbSe₄, which is really a semiconductor, and there it missed measured coefficients by up to 340 μV/K."}, "notes": ["The bands are VASP's, with its own PAW files, since our DFT code can't give spin–orbit coupling with the PAW files that we made to hold 4f in the core. So their gap without the coupling can differ from the ground state's.", "BoltzTraP2 interpolated the bands from 295 k-points that symmetry leaves distinct, and misses further points near the edges by about 2 meV.", "Each mass is that of one parabolic band with as many holes and the same conductivity or Seebeck coefficient. Those are of the holes alone, and count the undoped crystal's own among them.", "While one sign of carrier conducts, the coefficient depends on how the relaxation time changes with energy, and not on its length. The second set of values has scattering in proportion to the density of states, which in doped crystals missed measurements by more, nearly always falling short, and sometimes had the wrong sign. Among undoped semimetals it had the measured sign in CoSi, NbP, NbAs, TaAs and ScAs, but on r²SCAN's bands not in Fe₂VAl.", "Doping only moves the Fermi level in the static crystal's bands, which is crude at 10²¹ per cm³. Phonon drag and polarons are left out, and whether the crystal can be so doped or so heated isn't calculated.", "The remaining notes are on the crystal's structure and ground state.", "Sm is calculated as trivalent, with its 4f electrons held in the core, so their moment and levels are left out. Its PAW file is pslibrary's, regenerated with an added f projector that was set by agreement with VASP.", "The ground state's values with spin–orbit coupling are our DFT code's without it, plus the changes that VASP finds in r²SCAN, since our DFT code can't add it with our PAW files that hold 4f electrons in the core."], "caution": "Some of these results are doubtful; see the notes after them.", "values": {"net_doping_per_cm3": [1e+18, 1e+19, 1e+20, 1e+21], "seebeck_coefficient_microvolt_per_K": {"300 K": [19, 20, 32, 50], "600 K": [15, 16, 26, 76], "900 K": [10, 10, 18, 73]}, "seebeck_coefficient_with_scattering_by_density_of_states_microvolt_per_K": {"300 K": [2, 3, 14, 18], "600 K": [-12, -11, -6, 17], "900 K": [-32, -32, -29, -4]}, "conductivity_over_relaxation_time_1e18_per_ohm_m_s": {"300 K": [21, 21, 22, 41], "600 K": [30, 30, 30, 43], "900 K": [40, 40, 41, 48]}, "undoped_seebeck_coefficient_microvolt_per_K": {"300 K": 18, "600 K": 14, "900 K": 9}, "undoped_seebeck_coefficient_with_scattering_by_density_of_states_microvolt_per_K": {"300 K": 2, "600 K": -12, "900 K": -32}, "undoped_conductivity_over_relaxation_time_1e18_per_ohm_m_s": {"300 K": 21, "600 K": 30, "900 K": 40}, "undoped_carriers_of_each_sign_per_cm3": {"300 K": 1.8e+20, "600 K": 3.5e+20, "900 K": 5.8e+20}, "fermi_level_below_the_valence_band_top_eV": {"300 K": [0.08, 0.08, 0.09, 0.18], "600 K": [0.07, 0.07, 0.08, 0.16], "900 K": [0.06, 0.06, 0.07, 0.14]}, "conductivity_mass_in_electron_masses": {"300 K": [0.45, 0.46, 0.47, 0.7], "600 K": [0.64, 0.64, 0.65, 0.79], "900 K": [0.83, 0.83, 0.83, 0.93]}, "seebeck_mass_in_electron_masses": {"300 K": [2.0, 2.0, 2.0, 1.9], "600 K": [2.0, 2.0, 2.0, 2.2], "900 K": [2.3, 2.3, 2.3, 2.4]}, "highest_power_factor_over_relaxation_time_1e10_W_per_m_K2_s": {"300 K": 10, "600 K": 25, "900 K": 25}, "doping_at_that_power_factor_per_cm3": {"300 K": 1e+21, "600 K": 1e+21, "900 K": 1e+21}, "seebeck_coefficient_at_that_power_factor_microvolt_per_K": {"300 K": 50, "600 K": 76, "900 K": 73}, "overlap_of_these_bands_eV": 0.11}, "structure": {"cell": {"a": 5.039}, "sites": [["Sm", "3c", 0, 0.5, 0.5], ["Tl", "1a", 0, 0, 0], ["C", "1b", 0.5, 0.5, 0.5]], "relaxed_in": "r²SCAN", "starting_structure": "a calculated one from the Materials Project"}, "ground_state": {"method": "r²SCAN", "program": "our DFT code", "energy_above_hull_meV_per_atom": 0, "magnetic_order_without_4f_moments": "none"}, "notes_on_the_results": {"notes": ["The undoped crystal's own electrons and holes change the coefficient by 10 μV/K or more up to 10²⁰ per cm³ at 300 K, up to 10²¹ at 600 K and up to 10²¹ at 900 K, and the second set's often at heavier doping and lower temperature too. Those values hang on the overlap, and on giving electrons and holes the same relaxation time. r²SCAN can close a real gap. In our DFT code and without spin–orbit coupling, HSE06 gives these bands no gap.", "The bands have an overlap of 0.11 eV, against an overlap of 0.09 eV without spin–orbit coupling. A narrow gap or an overlap can change much with the method, and these results with it. The 4f electrons of Sm are held in the core. That leaves out their moments, which would scatter the carriers, and their levels, which may lie in the gap and trap them.", "Within 0.3 eV of their top, the valence bands have maxima at R (one valley, shared by 2 bands), at a point near k = (0.12, 0.11, 0) (12 valleys, 0.07 eV lower), at a point near k = (0.06, 0.06, 0.06) (8 valleys, 0.08 eV lower) and at Γ (one valley, 0.24 eV lower). Here k is in the reciprocal axes of the conventional cell. Valleys with a barrier of under 15 meV between them count as one.", "If the real crystal has a gap, even HSE06 may leave it too narrow or closed, since the structure was relaxed without one, which can move the bonds that set it.", "The undoped values hang on the overlap, and the coefficient above all on the assumption that electrons and holes have the same relaxation time. At 600 and 900 K the two sets disagree even in its sign, so the bands alone don't settle it.", "The highest power factor is sought among the dopings of 10¹⁷ to 10²¹ per cm³ that give the coefficient the carriers' own sign, and leave the Fermi level within 0.5 eV of the overlap. At 300, 600 and 900 K it is still rising at one of those limits. At 300, 600 and 900 K its coefficient is under 100 μV/K in size, so the carriers' own conduction of heat would leave a poor thermoelectric.", "The remaining notes are on the crystal's structure and ground state.", "The ground state's bands, in r²SCAN, touch or overlap only slightly, and that functional can close a real gap."]}, "run_times": {"this_property": ["VASP, r²SCAN single point, 2 runs (5 atoms): 16 s (54 k-points, light settings) and 35 s (500 k-points) on 4 vCPUs (AMD EPYC).", "VASP, r²SCAN single point with band energies (5 atoms, 500 k-points, bands at 177 k-points): 2.4 min on 4 vCPUs (AMD EPYC).", "VASP, r²SCAN+SOC single point with band energies, 4 runs (5 atoms, 500 k-points): from 3.3 min (bands at 28 k-points) to 6.9 min (bands at 128 k-points) on 16 vCPUs, summing to 20 min.", "BoltzTraP2, band interpolation and Boltzmann transport (5 atoms, 9 bands, 295 irreducible k-points): 12 s on 4 vCPUs (Intel Xeon).", "BoltzTraP2, band interpolation and search for valleys (5 atoms, 9 bands, 295 irreducible k-points): 12 s on 4 vCPUs (Intel Xeon).", "Together these used 5.7 vCPU-hours."]}}